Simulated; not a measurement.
{"formula": "Rb2NaHoF6", "space_group": "I4/m", "property": "Seebeck coefficient against doping and temperature", "of": {"carriers": "electrons"}, "method": {"name": "Boltzmann equation at a constant relaxation time, on HSE06's bands without spin–orbit coupling, as our own script fitted them to its levels and r²SCAN's", "program": "Our DFT code and BoltzTraP2 26.3.1", "known_error": "In our only tests with gaps over 1 eV in r²SCAN, on three oxides and TiCoSb, whose gaps reach 2.2 eV, it fell short of all 14 measured coefficients, typically by a third. Those tests were with spin–orbit coupling."}, "notes": ["BoltzTraP2 interpolated the bands from 84 k-points that symmetry leaves distinct, and misses further points near the edges by about 3 meV.", "Each mass is that of one parabolic band with as many electrons and the same conductivity or Seebeck coefficient.", "The values without an axis are for grains of all orientations side by side.", "While one sign of carrier conducts, the coefficient depends on how the relaxation time changes with energy, and not on its length. The second set of values has scattering in proportion to the density of states, which in doped crystals missed measurements by more, nearly always falling short, and sometimes had the wrong sign.", "The highest power factor is sought among the dopings of 10¹⁷ to 10²¹ per cm³ that give the coefficient the carriers' own sign, and leave the Fermi level within 0.5 eV of the gap.", "Doping only moves the Fermi level in the static crystal's bands, which is crude at 10²¹ per cm³. Phonon drag and polarons are left out, and whether the crystal can be so doped or so heated isn't calculated.", "The remaining notes are on the crystal's structure and ground state.", "Ho is calculated as trivalent, with its 4f electrons held in the core, so their moment and levels are left out. Its PAW file is pslibrary's, regenerated with an added f projector that was set by agreement with VASP.", "The gap in r²SCAN is usually too narrow, but the 4f levels that are left out, above all Pr's and Tb's, can really lie inside a wide gap, and make the real one narrower still."], "caution": "Some of these results are doubtful; see the notes after them.", "values": {"net_doping_per_cm3": [1e+18, 1e+19, 1e+20, 1e+21], "seebeck_coefficient_microvolt_per_K": {"300 K": [-405, -214, -68, null], "600 K": [-494, -299, -124, null], "900 K": [-547, -350, -166, null]}, "seebeck_coefficient_with_scattering_by_density_of_states_microvolt_per_K": {"300 K": [-356, -172, -46, null], "600 K": [-447, -254, -90, null], "900 K": [-500, -304, -126, null]}, "seebeck_coefficient_by_axis_microvolt_per_K": {"a": {"300 K": [-405, -214, -68, null], "600 K": [-494, -299, -124, null], "900 K": [-547, -350, -166, null]}, "c": {"300 K": [-405, -214, -69, null], "600 K": [-494, -299, -124, null], "900 K": [-547, -350, -166, null]}}, "conductivity_over_relaxation_time_1e18_per_ohm_m_s": {"300 K": [0.056, 0.56, 5.4, null], "600 K": [0.055, 0.55, 5.4, null], "900 K": [0.054, 0.54, 5.3, null]}, "conductivity_over_relaxation_time_by_axis_1e18_per_ohm_m_s": {"a": {"300 K": [0.056, 0.56, 5.5, null], "600 K": [0.055, 0.55, 5.4, null], "900 K": [0.054, 0.54, 5.3, null]}, "c": {"300 K": [0.055, 0.55, 5.3, null], "600 K": [0.054, 0.54, 5.3, null], "900 K": [0.053, 0.53, 5.2, null]}}, "fermi_level_above_the_conduction_band_bottom_eV": {"300 K": [-0.06, 0.01, 0.15, null], "600 K": [-0.17, -0.04, 0.14, null], "900 K": [-0.3, -0.12, 0.11, null]}, "conductivity_mass_in_electron_masses": {"300 K": [0.51, 0.51, 0.52, null], "600 K": [0.51, 0.52, 0.52, null], "900 K": [0.52, 0.52, 0.53, null]}, "seebeck_mass_in_electron_masses": {"300 K": [0.5, 0.5, 0.51, null], "600 K": [0.5, 0.5, 0.51, null], "900 K": [0.51, 0.51, 0.51, null]}, "highest_power_factor_over_relaxation_time_1e10_W_per_m_K2_s": {"300 K": 3.0, "600 K": 8.3, "900 K": 15}, "doping_at_that_power_factor_per_cm3": {"300 K": 3e+19, "600 K": 9e+19, "900 K": 2e+20}, "seebeck_coefficient_at_that_power_factor_microvolt_per_K": {"300 K": -130, "600 K": -132, "900 K": -134}, "gap_of_these_bands_eV": 8.89}, "structure": {"cell": {"a": 6.21, "c": 8.842}, "sites": [["Rb", "4d", 0, 0.5, 0.25], ["Na", "2a", 0, 0, 0], ["Ho", "2b", 0, 0, 0.5], ["F", "4e", 0, 0, 0.2569], ["F", "8h", 0.2311, 0.2824, 0]], "relaxed_in": "r²SCAN", "starting_structure": "a calculated one from the Materials Project"}, "ground_state": {"method": "r²SCAN", "program": "our DFT code", "energy_above_hull_meV_per_atom": 0, "magnetic_order_without_4f_moments": "none"}, "notes_on_the_results": {"notes": ["The bands are r²SCAN's, corrected by a fit to HSE06's own levels at 54 k-points. Near the edges the fit misses a point that is left out of it by about 1 meV, on average.", "The bands have a gap of 8.89 eV, against a gap of 7.63 eV in r²SCAN. The 4f electrons of Ho are held in the core. That leaves out their moments, which would scatter the carriers, and their levels, which may lie in the gap and trap them.", "Within 0.3 eV of their bottom, the conduction bands have minima at Γ (one valley).", "These bands leave out spin–orbit coupling, which our DFT code can't give with the PAW files that we made to hold 4f in the core. It would change the coefficient wherever it splits or moves a band's edge. In VASP's r²SCAN, the bands have a gap of 7.64 eV with it, and a gap of 7.64 eV without.", "A null Seebeck coefficient at one doping is where the Fermi level would lie over 0.5 eV beyond the gap, which wasn't calculated."]}, "run_times": {"this_property": ["Our DFT code, r²SCAN single point with band energies, 4 runs (10 atoms, 4×4×4 k-mesh): from 9 s (bands at 24 k-points) to 18 s (bands at 56 k-points) on 4 vCPUs (AMD EPYC), summing to 48 s.", "Gaussian-process model of a hybrid's correction to the bands, 3 runs: 1 to 2 s each on 4 vCPUs (Intel Xeon), summing to 4 s.", "Our DFT code, HSE06 single point with band energies, 2 runs (10 atoms, 3×3×3 k-mesh, light settings): 86 s (bands at 20 k-points) and 91 s (bands at 28 k-points) on 16 vCPUs (AMD EPYC).", "BoltzTraP2, band interpolation and Boltzmann transport (10 atoms, 16 bands, 84 irreducible k-points): 8 s on 4 vCPUs (Intel Xeon).", "BoltzTraP2, band interpolation and search for valleys (10 atoms, 16 bands, 84 irreducible k-points): 2 s on 4 vCPUs (Intel Xeon).", "Together these used 51 vCPU-minutes."]}}